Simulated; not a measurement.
{"formula": "Sr2CoAuN", "space_group": "P4/mmm", "property": "Mössbauer parameters", "of": {"nucleus": "197Au"}, "method": {"name": "r²SCAN", "program": "dft", "known_error": "Those of linear gold(I) were 11 to 38% too small, and those of square-planar gold(III) up to 1.9 mm/s off, most of all where the measured one is near zero. These runs use the DFT code's usual PAW data, as the ground state did."}, "notes": ["The hyperfine field rests on the calculated magnetic order, leaves out its orbital and dipolar parts, which can be as large, and isn't given as a value. It has hardly been tested at this nucleus, and may be several times off.", "Spin–orbit coupling is left out, which can move the gradients at and beside Au. In our tests it moved some heavy elements' by next to nothing, and Bi's in Bi₂Se₃ by over half.", "The gradients are those of the magnetic state, whose order, uneven filling of the orbitals or slight distortion can give a site a gradient or an asymmetry that the structure's symmetry forbids.", "The line was fitted to shifts from −1.47 to +2.45 mm/s, so one outside that range may be further off.", "The remaining notes are on the crystal's structure and ground state.", "r²SCAN can give a metal moments that are too large, or that the real one lacks, and can choose the wrong order."], "values": {"sites": {"Au": {"isomer_shift_mm_per_s": null, "quadrupole_splitting_mm_per_s": -0.53, "Vzz_1e21_V_per_m2": -4.97, "asymmetry": 0, "Vzz_axis": "along c (towards a neighbouring Au)", "contact_hyperfine_field_T": null}}}, "structure": {"cell": {"a": 5.404, "c": 3.571}, "sites": [["Sr", "2e", 0, 0.5, 0.5], ["Co", "1a", 0, 0, 0], ["Au", "1c", 0.5, 0.5, 0], ["N", "1b", 0, 0, 0.5]], "relaxed_in": "r²SCAN", "starting_structure": "a calculated one from the Open Quantum Materials Database"}, "ground_state": {"method": "r²SCAN", "program": "dft", "energy_above_hull_meV_per_atom": 35, "magnetic_order": "antiferromagnetic"}, "notes_on_the_results": {"notes": ["The parameters are for atoms at rest. Velocities are for the γ ray of 77.3 keV. The splitting has the sign of eQVzz, for the ground level's tabulated quadrupole moment Q of +547 mb (Stone, IAEA, INDC(NDS)-0833, 2021).", "At Au the isomer shift comes out as +7.47 mm/s.", "At Au, a coarser mesh of k-points changes the quadrupole splitting by 0.03 mm/s.", "At Au the calculation gives a contact hyperfine field of size 4.5 T.", "By Löwdin's projections in the DFT code, Au's d orbitals hold 9.71 electrons, and dxy + dx²−y² − (dxz + dyz)/2 − dz² is 0.00, with z along the axis of Vzz. These counts move charge from anions to cations, so they compare only between sites with like neighbours, and to about 0.03 electron. A positive imbalance makes Vzz more positive, but uneven p orbitals, which aren't counted, often outweigh it.", "The isomer shift is against a source in Pt, from the density at the nucleus by a straight line that is fitted to the measured shifts of 12 sites. It misses those by nearly a fifth of their range, so the shift isn't given as a value."]}, "run_times": {"this_property": ["r²SCAN single point with electric field gradients (10 atoms, 1,936 k-points, spin-polarised): 36 s on 16 vCPUs (Intel Xeon).", "r²SCAN single point with electric field gradients on a coarser k-mesh as a check (10 atoms, 864 k-points, spin-polarised): 73 s on 4 vCPUs (Intel Xeon).", "r²SCAN single point (10 atoms, 512 k-points, spin-polarised): 28 s on 16 vCPUs (AMD EPYC).", "Together these used 22 vCPU-minutes."]}}